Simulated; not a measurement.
{"formula": "Ag2Ga2Al3", "space_group": "P-1", "property": "relaxed structure and formation energy", "method": {"name": "r²SCAN", "program": "dft", "known_error": "On alloys and other crystals with few anions or none in our tests, it missed measured formation enthalpies by 0.05 eV per atom and volumes by 1.5% on average. Its competing phases and elements may have used any of our builds. Put on one zero, their energies agreed within 0.13 meV per atom in nine of ten, but about one magnetic run in fifty ended in another state."}, "notes": ["The hull is built from a list of measured and predicted phases of these elements, in the same method. Most of those were relaxed by a learned potential and then loosely by DFT, which in a few left the potential's cell as it was.", "In our tests the cohesive energies of 22 transition metals missed by 0.4 eV per atom on average, and a compound carries its elements' errors in proportion.", "The states at the Fermi level are averaged over about 0.1 eV.", "A label such as Al1 counts that element's sites, in the structure's order.", "The crystal's structure is within 0.1 Å of space group C2/m.", "The formation energy is relative to fcc Ag, α-Ga and fcc Al.", "Our list of phases has no other structure of this formula, so none was compared."], "structure": {"cell": {"a": 4.057, "b": 4.944, "c": 6.423, "alpha": 96.51, "beta": 90.5, "gamma": 113.75}, "sites": [["Ag", "2i", 0.43, 0.8563, 0.2752], ["Ga", "2i", 0.1449, 0.2883, 0.4235], ["Al", "1a", 0, 0, 0], ["Al", "2i", 0.2833, 0.5682, 0.857]], "relaxed_in": "r²SCAN", "before_relaxation": {"source": "a calculated one from the Alexandria database", "space_group": "P-1", "cell": {"a": 4.104, "b": 4.817, "c": 6.651, "alpha": 94.72, "beta": 92.02, "gamma": 111.05}, "sites": [["Ag", "2i", 0.4386, 0.8616, 0.2739], ["Ga", "2i", 0.1479, 0.2904, 0.4253], ["Al", "1a", 0, 0, 0], ["Al", "2i", 0.2776, 0.5663, 0.8586]]}}, "values": {"formation_energy_eV_per_atom": 0.076, "energy_above_hull_meV_per_atom": 100, "cohesive_energy_eV_per_atom": 3.09, "band_gap_eV": 0.0, "states_at_fermi_level_per_eV_per_atom": 0.32, "unenhanced_sommerfeld_coefficient_mJ_per_K2_per_mol_of_atoms": 0.74, "density_g_per_cm3": 6.19, "volume_Å3_per_atom": 16.71, "magnetic_order": "none", "dimensions_of_bonding": 3, "is_polar": false, "nearest_neighbours_Å": {"Ag–Al": 2.81, "Ga–Al": 2.83}, "neighbours": {"Ag": "6 Al at 2.81 to 2.86 Å, 5 Ga at 2.85 to 2.96 Å and 1 Ag at 3.01 Å [cuboctahedron]", "Ga": "4 Al (1 at 2.83, 2 at 2.86 and 1 at 2.91 Å), 5 Ag at 2.85 to 2.96 Å and 3 Ga (2 at 2.88 and 1 at 2.90 Å) [cuboctahedron]", "Al1": "4 Ag (2 at 2.81 and 2 at 2.83 Å), 6 Al (2 at 2.84, 2 at 2.88 and 2 at 2.89 Å) and 2 Ga at 2.86 Å [cuboctahedron]", "Al2": "3 Ga (1 at 2.83, 1 at 2.86 and 1 at 2.91 Å), 4 Ag (1 at 2.83, 2 at 2.84 and 1 at 2.86 Å) and 5 Al at 2.84 to 2.89 Å [cuboctahedron]"}, "lowest_mixture_of_other_formulas": [{"formula": "AgAl", "space_group": "Pmmn", "share_of_atoms": 0.571, "formation_energy_eV_per_atom": -0.043, "structure_is_from": "Alexandria"}, {"formula": "Ga", "share_of_atoms": 0.286}, {"formula": "Al", "share_of_atoms": 0.143}], "energy_above_that_mixture_meV_per_atom": 100}, "notes_on_the_results": {"notes": ["DFT reaches this structure both by itself and after a learned potential has taken the relaxation's first steps. No distortion of lower symmetry was looked for, except any that an order of spins or orbitals brings, so the crystal may be unstable against one.", "No moments survive from a start with parallel spins."]}, "run_times": {"relaxation_and_ground_state": ["The learned potential PET-MAD, first guess at the structure, which DFT may not use (7 atoms): 13 s on 4 vCPUs (AMD EPYC).", "r²SCAN single point, 4 runs (7 atoms): from 10 s (294 k-points, light settings) to 16 s (80 k-points, spin-polarised) on 4 vCPUs (AMD EPYC), summing to 51 s.", "r²SCAN single point, 2 runs (7 atoms, 294 k-points, spin-polarised, light settings): 9 to 11 s each on 16 vCPUs (AMD EPYC).", "r²SCAN relaxation, 9 runs (7 atoms): from 9 s (120 k-points, 8 steps) to 41 s (840 k-points, 9 steps) on 16 vCPUs (AMD EPYC), summing to 3.1 min.", "r²SCAN single point with band energies (7 atoms, 400 k-points, bands at 959 k-points): 16 s on 16 vCPUs (AMD EPYC).", "Together these used 63 vCPU-minutes."]}}